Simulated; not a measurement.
{"formula": "Rb3CeBi2Se6", "space_group": "C2/m", "property": "magnetic ground state among collinear orders", "method": {"name": "r²SCAN+rVV10", "program": "dft", "known_error": "On compounds of Ce, Yb and the actinides in our tests, it told rightly whether a magnet has a net moment or is an antiferromagnet in 29 of 41, and gave moments to 30 of 43 that have no magnetic order. Its competing phases and elements may have used any of our builds. Put on one zero, their energies agreed within 0.13 meV per atom in nine of ten, but about one magnetic run in fifty ended in another state."}, "notes": ["The moments are spins alone, and a site's is that within a sphere whose radius is about 0.4 of its atom's shortest bond.", "The values with spin–orbit coupling rest on a further run, with no atom moved and the spins started along c. All the others leave it out. A small change in Ce's spin doesn't show that the coupling matters little.", "r²SCAN leaves the 4f electron of trivalent Ce at the Fermi level, which can make an insulator a metal. A partly filled 4f shell has several states in r²SCAN, and a calculation can end in one that is up to 0.1 eV per atom above the lowest.", "The ground state's two gaps alone don't show whether spin–orbit coupling has inverted the bands.", "With spin–orbit coupling a gap in r²SCAN+rVV10 is usually too narrow, unless the bands are inverted, so it needn't be nearer the real one than the gap without.", "The moment on Ce is the spin alone, without the orbital moment, which opposes the spin and is usually larger."], "caution": "Some of these results are doubtful; see the notes after them.", "structure": {"cell": {"a": 7.492, "b": 12.98, "c": 8.296, "beta": 107.52}, "sites": [["Rb", "2a", 0, 0, 0], ["Rb", "4g", 0, 0.3333, 0], ["Ce", "2d", 0, 0.5, 0.5], ["Bi", "4h", 0, 0.1667, 0.5], ["Se", "4i", 0.2317, 0, 0.7045], ["Se", "8j", 0.2364, 0.3318, 0.7045]], "relaxed_in": "r²SCAN+rVV10", "starting_structure": "a calculated one from the Alexandria database"}, "values": {"magnetic_order": "ferromagnetic", "kind_of_order_is_decided_in_this_method": false, "net_moment_μB_per_formula_unit": 1.0, "magnetisation_T": 0.03, "site_moments_μB": {"Ce": 1.02}, "with_spin_orbit": {"sizes_of_spin_moments_μB": {"Ce": 1.01}, "net_spin_moment_μB_per_formula_unit": 0.99}, "without_it_on_the_same_k_points": {"sizes_of_spin_moments_μB": {"Ce": 1.02}, "net_spin_moment_μB_per_formula_unit": 1.0}, "list_of_orders": [{"order": "spins opposed in none of the Ce–Ce pairs at 7.49 Å and all at 8.30 Å", "energy_meV_per_magnetic_atom": -0.4}, {"order": "spins opposed in 2/3 of the Ce–Ce pairs at 7.49 Å and all at 8.30 Å", "energy_meV_per_magnetic_atom": 0.0}, {"order": "parallel spins", "energy_meV_per_magnetic_atom": 0}, {"order": "spins opposed in 2/3 of the Ce–Ce pairs at 7.49 Å and none at 8.30 Å", "energy_meV_per_magnetic_atom": 0.0}]}, "ground_state": {"method": "r²SCAN+rVV10", "program": "dft", "energy_above_hull_meV_per_atom": 0}, "notes_on_the_results": {"notes": ["By their coarse meshes of k-points, the list's energies can be several meV off.", "The magnetic order is undecided, since the lowest states are too close to rank with confidence. One of them has opposed spins and no net moment, and the values are for another. The spins lie 7.5 Å or more apart and hardly couple, so they would be paramagnetic at all but the lowest temperatures.", "This is the lowest state found from seven collinear starts. The list's distances and energies, per Ce, are from rougher runs with fewer k-points, on the structure relaxed from parallel spins. With the two compared states relaxed and with the full k-points, the lowest of them no longer lies lower. The list leaves out the state without moments, which lies at +693.", "Beside the open 4f shell of trivalent Ce, the gap in r²SCAN+rVV10 usually opens at the 4f levels, and one of this size was typically a third of HSE06's in our tests."]}}